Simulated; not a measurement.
{"formula": "Y3MgAu2", "space_group": "P4/mmm", "property": "relaxed structure and formation energy", "method": {"name": "r²SCAN", "program": "our DFT code", "known_error": "On alloys and other crystals with few anions or none in our tests, it missed measured formation enthalpies by 0.05 eV per atom and volumes by 1.5% on average. Its competing phases and elements may have used any of our builds. Put on one zero, their energies agreed within 0.13 meV per atom in nine of ten, but about one magnetic run in fifty ended in another state."}, "notes": ["A learned potential took the relaxation's first steps, and DFT finished it. No distortion of lower symmetry was looked for, except any that an order of spins or orbitals brings, so the crystal may be unstable against one.", "The values with spin–orbit coupling rest on a further run, with no atom moved. All the others leave it out. In our tests on six compounds, our DFT code and VASP differed by 0.01 eV per atom on average in the coupling's effect on the formation energy.", "The hull is built from a list of measured and predicted phases of these elements, in the same method. Most of those were relaxed by a learned potential and then loosely by DFT, which in a few left the potential's cell as it was.", "In our tests the cohesive energies of 22 transition metals missed by 0.4 eV per atom on average, and a compound carries its elements' errors in proportion.", "The states at the Fermi level are averaged over about 0.1 eV.", "A label such as Y1 counts that element's sites, in the structure's order.", "The formation energy is relative to hcp Y (ferromagnetic in r²SCAN, unlike the real metal; the moments lower that metal by about 40 meV per Y atom), hcp Mg and fcc Au.", "Our list of phases has no other structure of this formula, so none was compared."], "values": {"formation_energy_eV_per_atom": -0.649, "energy_above_hull_meV_per_atom": 74, "cohesive_energy_eV_per_atom": 4.14, "band_gap_eV": 0.0, "states_at_fermi_level_per_eV_per_atom": 0.67, "unenhanced_sommerfeld_coefficient_mJ_per_K2_per_mol_of_atoms": 1.57, "density_g_per_cm3": 7.7, "volume_Å3_per_atom": 24.63, "magnetic_order": "none", "formation_energy_with_spin_orbit_eV_per_atom": -0.668, "band_gap_with_spin_orbit_eV": 0.0, "states_at_fermi_level_with_spin_orbit_per_eV_per_atom": 0.66, "dimensions_of_bonding": 3, "is_polar": false, "nearest_neighbours_Å": {"Y–Au": 3.04, "Y–Mg": 3.33}, "neighbours": {"Y1": "8 Au at 3.17 Å and 6 Y (2 at 3.51 and 4 at 3.62 Å)", "Y2": "4 Au at 3.04 Å, 4 Mg at 3.33 Å and 5 Y (1 at 3.51 and 4 at 3.62 Å)", "Mg": "8 Y at 3.33 Å and 4 Mg at 3.62 Å", "Au": "8 Y (4 at 3.04 and 4 at 3.17 Å)"}, "shortest_distances_of_other_pairs_Å": {"Au–Au": 3.62, "Mg–Au": 3.75}, "lowest_mixture_of_other_formulas": [{"formula": "Y2Au", "space_group": "Pnma", "share_of_atoms": 0.5, "formation_energy_eV_per_atom": -0.709, "structure_is_from": "the Materials Project"}, {"formula": "YMgAu", "space_group": "P-62m", "share_of_atoms": 0.5, "formation_energy_eV_per_atom": -0.738, "structure_is_from": "the Materials Project"}], "energy_above_that_mixture_meV_per_atom": 74}, "structure": {"cell": {"a": 3.624, "c": 11.254}, "sites": [["Y", "1a", 0, 0, 0], ["Y", "2g", 0, 0, 0.3116], ["Mg", "1d", 0.5, 0.5, 0.5], ["Au", "2h", 0.5, 0.5, 0.1663]], "relaxed_in": "r²SCAN", "before_relaxation": {"source": "a calculated one from the Alexandria database", "space_group": "P4/mmm", "cell": {"a": 3.662, "c": 11.039}, "sites": [["Y", "1a", 0, 0, 0], ["Y", "2g", 0, 0, 0.3197], ["Mg", "1d", 0.5, 0.5, 0.5], ["Au", "2h", 0.5, 0.5, 0.1688]]}}, "notes_on_the_results": {"notes": ["No lower state came from starting with parallel or opposed spins."]}, "run_times": {"relaxation_and_ground_state": ["The learned potential PET-MAD, first guess at the structure, which DFT may not use (6 atoms): 14 s on 4 vCPUs (AMD EPYC).", "Our DFT code, r²SCAN single point, 13 runs: from 7 s (6 atoms, 200 k-points, light settings) to 26 s (12 atoms, 128 k-points, spin-polarised, light settings) on 4 vCPUs (AMD EPYC), summing to 2.9 min.", "Our DFT code, r²SCAN relaxation (6 atoms, 256 k-points, 5 steps): 10 s on 4 vCPUs (AMD EPYC).", "Our DFT code, r²SCAN relaxation (6 atoms, 588 k-points, 5 steps): 11 s on 16 vCPUs (AMD EPYC).", "Our DFT code, r²SCAN single point with band energies (6 atoms, 288 k-points, bands at 149 k-points): 21 s on 4 vCPUs (AMD EPYC).", "Our DFT code, r²SCAN single point with density of states (6 atoms, 128 k-points, 1,024-point k-mesh for the density of states): 14 s on 4 vCPUs (AMD EPYC).", "Our DFT code, r²SCAN+SOC single point with density of states (6 atoms, 128 k-points, 1,024-point k-mesh for the density of states): 14 s on 16 vCPUs (AMD EPYC).", "Together these used 22 vCPU-minutes."]}}